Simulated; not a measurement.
{"formula": "Y2Ni16Al", "space_group": "R3m", "property": "Bader charges", "method": {"name": "r²SCAN, with Bader's analysis of the density", "program": "our DFT code", "known_error": "In our tests on over 100 crystals, our DFT code's and VASP's mean charges of an element differed by 0.01 e in the median, and by about 0.3 e at most, in perchlorates, where our DFT code's match a calculation with all the electrons."}, "notes": ["Sites are numbered by element in the order of the structure's list, and are given only where an element's atoms differ by 0.05 e or more.", "A Bader charge is not an oxidation state: in a salt it's usually smaller, and in an alloy it also counts how the atoms share the space.", "Our own script averages the atoms' charges, and gives any maximum of the density on a bond between two like atoms of a non-metal or metalloid to those atoms.", "Electrons between the atoms, as in an electride, count as an atom's unless the density has a maximum there.", "The remaining notes are on the crystal's structure and ground state.", "r²SCAN can give a metal moments that are too large, or that the real one lacks, and can choose the wrong order."], "values": {"mean_charges_e": {"Y": 1.76, "Ni": -0.34, "Al": 1.9}, "charges_of_unlike_sites_e": {"Ni1": -0.38, "Ni2": -0.42, "Ni3": -0.29, "Ni4": -0.42, "Ni5": -0.27}, "mean_basin_volumes_Å3": {"Y": 13.9, "Ni": 12.5, "Al": 6.0}}, "structure": {"cell": {"a": 8.219, "c": 12.031}, "sites": [["Y", "3a", 0, 0, 0], ["Y", "3a", 0, 0, 0.3126], ["Ni", "3a", 0, 0, 0.552], ["Ni", "9b", 0.1654, 0.8346, 0.8309], ["Ni", "9b", 0.1675, 0.8325, 0.1423], ["Ni", "9b", 0.1677, 0.8323, 0.4873], ["Ni", "18c", -0.0002, 0.2957, 0.653], ["Al", "3a", 0, 0, 0.7436]], "relaxed_in": "r²SCAN", "starting_structure": "a calculated one from the Alexandria database"}, "ground_state": {"method": "r²SCAN", "program": "our DFT code", "energy_above_hull_meV_per_atom": 31, "magnetic_order": "ferromagnetic"}, "run_times": {"this_property": ["Our DFT code, r²SCAN single point with Bader charges (19 atoms, 400 k-points, spin-polarised): 88 s on 16 vCPUs (AMD EPYC)."]}}